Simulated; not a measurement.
{"formula": "MgCd4Te5", "space_group": "R3m", "property": "point defect", "of": {"defect": "Te on Cd's site", "site": ["Cd", "3a", 0, 0, 0.3991]}, "method": {"name": "r²SCAN+rVV10 supercell at one k-point, searched from several starting structures in PBEsol, corrected for its size, and set against HSE06's band edges", "program": "VASP 6.6.1, with our DFT code for the band edges and the permittivity, and pydefect 0.10.1 for the correction", "known_error": "This sort of defect wasn't checked systematically, but donors' levels deeper than 0.1 eV were 0.4 eV from measured ones on average, and anion vacancies' 0.6 eV; formation energies were 0.5 eV off for Schottky and Frenkel pairs, nearly all in halides, and a like calculation of neutral oxygen vacancies was 0.8 eV off."}, "notes": ["Charges from +4 to −2 were calculated, in a supercell of 70 atoms whose images lie 12.2 Å apart. There, at one mean-value k-point, away from Γ, VASP relaxed 32 defect structures with PBEsol, and then, with r²SCAN+rVV10, the best at each charge that the defect held. A relaxation stops, often at its first step in the second functional, once it is predicted to gain under 4 meV more in the first or 8 meV in the second, and that gain is counted. One that runs out of steps may have up to 50 meV left. The size correction (after Kumagai and Oba) uses a static permittivity of 9.6 to 9.8 by axis. Of three sites it is on the one that is lowest at a charge of +4, by 0.04 and 0.31 eV in PBEsol. Its other charges were started only there, and on another site its levels may differ. Of the four sites that Cd has, only three were calculated.", "The remaining notes are on the crystal's structure and ground state.", "The gap in r²SCAN+rVV10 is typically 20 to 30% too narrow, by our tests.", "With spin–orbit coupling a gap in r²SCAN+rVV10 is usually too narrow, so it needn't be nearer the real one than the gap without."], "caution": "Some of these results are doubtful; see the notes after them.", "structure": {"cell": {"a": 4.601, "c": 56.287}, "sites": [["Mg", "3a", 0, 0, 0], ["Cd", "3a", 0, 0, 0.1998], ["Cd", "3a", 0, 0, 0.3991], ["Cd", "3a", 0, 0, 0.6001], ["Cd", "3a", 0, 0, 0.7995], ["Te", "3a", 0, 0, 0.1496], ["Te", "3a", 0, 0, 0.3488], ["Te", "3a", 0, 0, 0.5499], ["Te", "3a", 0, 0, 0.7493], ["Te", "3a", 0, 0, 0.9504]], "relaxed_in": "r²SCAN+rVV10", "starting_structure": "a calculated one from the Alexandria database"}, "values": {"host_band_gap_eV": 1.78, "stable_charges": [2, 1, 0, -2], "further_charges_may_be_stable": true, "transition_levels": [{"charges": "+2/+1", "above_valence_band_eV": 0.13, "below_conduction_band_eV": 1.66}, {"charges": "+1/0", "above_valence_band_eV": 0.44, "below_conduction_band_eV": 1.35}, {"charges": "0/-2", "above_valence_band_eV": 1.24, "below_conduction_band_eV": 0.54}], "formation_energy_with_fermi_level_at_valence_band_top_eV": {"+2": 1.02, "+1": 1.15, "0": 1.59, "-1": 2.89, "-2": 4.07}, "formation_energy_with_fermi_level_in_mid_gap_eV": 1.59, "growth_for_these_energies": {"favours_the_defect": "most", "chemical_potentials_from_elements_at_0_K_eV": {"Te": -0.09, "Cd": -0.94}, "in_equilibrium_with": ["solid CdTe from the Materials Project", "solid MgTe from the Materials Project", "solid MgTe₂ from the Materials Project"]}, "opposite_growth": {"chemical_potentials_from_elements_at_0_K_eV": {"Te": -1.03, "Cd": 0.0}, "in_equilibrium_with": ["elemental Cd", "solid CdTe from the Materials Project"], "adds_to_formation_energy_eV": 1.89}, "unpaired_electrons": {"+2": 0, "+1": 1, "0": 0, "-2": 0}, "capture_of_a_carrier": {"charge_before": -2, "captures": "hole", "zero_phonon_line_eV": 1.18, "relaxation_energy_eV": 0.39, "mean_phonon_energy_meV": 16, "huang_rhys_factor": 24.7, "classical_barrier_to_nonradiative_capture_eV": 0.4, "emission_peak_if_radiative_eV": 0.79, "emission_width_at_300_K_eV": 0.34}}, "ground_state": {"method": "r²SCAN+rVV10", "program": "our DFT code", "energy_above_hull_meV_per_atom": 1, "magnetic_order": "none"}, "notes_on_the_results": {"notes": ["Aligned by the mean electrostatic potential, HSE06's valence-band top lies 0.23 eV below r²SCAN+rVV10's, and its conduction-band bottom 0.16 eV above r²SCAN+rVV10's, whose gap is 1.39 eV with the supercell's settings. These values leave out spin–orbit coupling, which narrows the ground state's gap by 0.26 eV. Unless it is said below, a deep level stays put while those edges move, so its depth changes by that edge's shift.", "The level (0/−2) takes more than one electron at once, but there the charge −1 lies 0.06 eV higher, so near that a negative U isn't shown.", "At a charge of +2, it has 4 Te at 2.94 to 3.01 Å, where Cd had 4 Te at 2.82 Å. At a charge of +1, with one unpaired electron and 82% of the atoms' spin on two Te, it has 4 Te at 2.93 to 3.40 Å, where Cd had 4 Te at 2.82 Å, and lies 0.6 Å off the site. At a charge of 0, it has 3 Te at 2.92 to 2.99 Å, where Cd had 4 Te at 2.82 Å (of which 1 Te is now 3.72 Å away), and lies 1.1 Å off the site. At a charge of −2, it has 2 Te at 2.85 to 3.11 Å and 2 Mg at 2.87 Å, where Cd had 4 Te at 2.82 Å (of which 2 Te are now 3.85 Å away), and lies 1.8 Å off the site, and one Te atom has moved 1.3 Å away from the defect's site.", "These energies put the crystal 1 meV per atom above its competing phases of other formulas, which is within the functional's error, so it is taken as level with them, which narrows the chemical potentials' range or fixes them.", "At a charge of −2 the defect can capture a hole from the valence-band top, which frees 1.18 eV. The atoms then move, by 10.5 amu^½ Å in mass-weighted distance, and give 0.39 eV to phonons, so the emission peaks at 0.79 eV. Of that relaxation, 0.05 eV is the correction for the cell's size, mostly for the ions' polarisation beyond it. The motion and its forces are only those within the cell. By the forces that set off that motion, the phonons' mean energy is 16 meV, and so the Huang–Rhys factor is 25. That makes the band 0.18 eV wide at half its height in the cold, and 0.34 eV at 300 K. The two states' parabolas cross 0.40 eV up, which is the classical barrier to capture without light. Any error in HSE06's gap passes into these energies. This capture is at the level (−1/−2), 1.18 eV above the valence-band top and 0.60 eV below the conduction-band bottom. That isn't among the levels above, since the state at a charge of −1 misses being stable by 0.06 eV where it comes nearest. In that state, with one unpaired electron and 76% of the atoms' spin on two Te, it has 3 Te at 2.87 to 3.34 Å and 1 Mg at 2.97 Å, where Cd had 4 Te at 2.82 Å (of which 1 Te is now 3.79 Å away), and lies 1.4 Å off the site, and one Te atom has moved 1.0 Å away from the defect's site. Stiff modes rule the phonons' mean energy, so the Huang–Rhys factor is a lower bound. In our tests in GaN, this method's emission peaks were 0.15 to 0.9 eV too low.", "That near the valence-band top, and at so high a charge, (+2/+1) may not lie in the gap at all, given the error of the correction for the cell's size.", "The level (+2/+1) lies inside r²SCAN's own valence band, and would leave the gap if it moved with that edge to HSE06's. Only the nearest neighbours are listed, so longer bonds may be left out."]}, "run_times": {"this_property": ["Our DFT code, r²SCAN single point, 2 runs (10 atoms): 10 s (25 k-points) and 19 s (128 k-points) on 4 vCPUs (AMD EPYC).", "Our DFT code, r²SCAN single point with band energies, 3 runs (10 atoms): from 15 s (25 k-points, bands at 7 k-points) to 30 s (64 k-points, bands at 4 k-points) on 4 vCPUs, summing to 71 s.", "Our DFT code, HSE06 single point (10 atoms, 49 k-points): 62 s on 16 vCPUs (AMD EPYC).", "Our DFT code, r²SCAN DFPT Γ-point phonons, permittivity and Born charges with their ground state (10 atoms, 100 k-points, further k-points of its own for the field's response): 2.1 min on 16 vCPUs (AMD EPYC).", "pydefect, finite-size charge corrections, 31 runs: 2 to 3 s each on 4 vCPUs, summing to 76 s.", "Its runs, timed or not, include those on the perfect crystal, and any on an element, but not those behind its hull of competing phases."]}}